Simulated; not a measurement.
{"title": "A matched pair for the selective deposition of HfO₂: Hf(NMe₂)₄, with BuCHCH₂ as the inhibitor, on Ru(0001) and on HfO₂", "precursor": "Hf(NMe₂)₄ [tetrakis(dimethylamido)hafnium]", "inhibitor": "BuCHCH₂ [1-hexene]", "series": ["Selective deposition: Hf(NMe₂)₄ [tetrakis(dimethylamido)hafnium], after each inhibitor, on two surfaces. The first is bare Ru(0001), and the second is amorphous HfO₂ with 6.7 OH per nm²"], "method": "Plane-wave PAW DFT, on periodic slabs. Learned potentials quenched any glass and proposed the poses and paths, and r²SCAN+rVV10 refined the lowest, so it gives the structures, bond lengths and charges. The other functionals' energies are single points on those structures, with hybrids only where the slab has a gap. A lower pose or path may exist, and only a few sorts of first reaction were searched. On a layer those were up to three sorts at what is left of the surface, and one attack on the inhibitor.", "known_errors": "Such calculations failed our test of whether they predict a measured selectivity. A kinetic rule, which we fixed beforehand, turned their energies into a call of growth on one surface, on the other, or with no selectivity. It was right for 22 of 50 published cases (44%), where always saying “no selectivity” is right for 25. Of the 25 selective cases it got 6 and had 3 backwards, and it called 9 of the other 25 selective. Where all the functionals agreed it was right for 19 of 38. On 24 further cases it got 11, as does that same guess. This tests the slabs, the energies and that rule together, and says nothing of any one energy's accuracy. The simpler comparisons of rates that are given here weren't tested themselves, and neither they nor the methods' agreement should be read as a forecast of whether or where a film grows. Each surface is one small, ideal patch, which is taken to stay as it is. A rate is that of the most reactive site that was found, however scarce, so a face with few such sites can seem as reactive as one with many. Steps, grain boundaries, dirt, later reactions, the precursor's decomposition in the gas and the growth of nuclei are left out, so a ratio of first steps' rates isn't a film's selectivity. This method's transition states missed our check against measurements: r²SCAN+rVV10 put 18 of 19, mostly of small molecules on silicon and metals, lower against the gas than experiments do, and was off by 0.38 eV on average (76% of their mean size, or 3.7 decades in a rate at 250 °C), and rev-vdW-DF2 by 0.30 eV (59%). A second check judged r²SCAN+rVV10's mean errors by pass marks that we fixed beforehand. Its measurements are mostly of small molecules, and its desorptions mostly of weakly bound ones, near 200 K. The 55 free-energy barriers to desorption from metals were 22% off, mostly too high, which passes, but is no better than guessing one value for all (rev-vdW-DF2 was 30% off, mostly too low, and misses). Without Au and Ag r²SCAN+rVV10's error is 32%, which would miss. The 31 on bare oxides and graphite were 18% off, which passes (rev-vdW-DF2 was 29% off, and misses). The 20 prefactors of desorption were 1.5 decades off, mostly too high, which only just passes, but is no better than guessing one value for all. The 16 free-energy barriers to a first reaction on metals were 26% off, mostly too low, which misses (rev-vdW-DF2 was 26% off, mostly too low, and misses). The 14 free-energy barriers to a layer's decomposition on metals were 51% off, mostly too high, which misses, and is no better than guessing one value for all (rev-vdW-DF2 was 50% off, and misses). The worst was four times too high, in a perfect layer that left its fragments no free site, and 3 more layers gave no value. The 10 chances that a precursor reacts at a collision were 4.2 decades off, too high in 8, which misses, and is no better than guessing one value for all (rev-vdW-DF2 was 4.0 decades off, too high in 8, and misses). About half of those references are our estimates from the dose that saturates a face, whereas the calculation is for its best site. The 12 chances that H₂ or CH₄ reacts at a collision with a metal were 1.6 decades off, too high in 12, which passes (rev-vdW-DF2 was 1.0 decades off, too high in 10, and passes). The 43 full layers' densities were 27% off, which misses. On metals the outcome was right for 42 of 43 molecules that react on heating, and 18 of 27 that leave whole, which misses. Another 5 of its slowest cases hadn't ended. No rate was checked for a precursor of Mo, Ru or Hf, on a native oxide, or for any precursor on a layer.", "definitions": "Energies are electronic ones, in eV, with no zero-point term. A binding energy, a top and a reaction energy count from the surface and the molecule apart, and are negative where they lie lower. A reaction's top is its highest saddle, or what stands in for one, and its products may lie higher still. Its barrier is that top above the whole molecule's bound state, as it's given. No barrier was searched between that state and the gas or a path's start, so the desorption barrier is taken as the binding's size. A reaction's values are those of the site where its path was followed, and its product may lie lower at another. A table of the fastest reaction's rates takes each method's own fastest at each temperature. But on a layer each reaction's way in from the gas was followed too, and gives the top where it's the harder step. A star marks what is bound to the surface, and ·H a molecule or ligand that has taken up a hydrogen.", "rates": {"about": "Rates are by transition-state theory, from each named method's energies on r²SCAN+rVV10's structures, with a value for each temperature. The spread is the range of the methods' logarithms. rev-vdW-DF2 and optB88-vdW are close kin, so their agreement shows little. Gases are ideal, with their translation, rigid rotation, symmetry number and spin. Calculated vibrations are r²SCAN+rVV10's harmonic ones, of the whole molecule and of the surface's light atoms that it engages. A small imaginary one counts as real, and any under 50 cm⁻¹ is raised to that. Estimated vibrations come from a rule of ours, which turns a gas's rigid motions into soft vibrations and is fitted to calculated ones, so their prefactors are only typical ones. On 919 calculated states, most of them outside that fit, it misses the free energy's thermal part by 12% on average (about 13-fold in a rate at 280 °C), and by far more with bulky ligands, so it's shifted to match a like calculated state where there is one. For a bulky precursor that is bonded or reacting on an insulator's layer, that shift instead comes from fits of ours to how tightly its structure is held, made on about 4,000 calculated states. With each face left out in turn, they miss those states' thermal part by 5% on average (about threefold in a rate at 250 °C). They're less sure in the most crowded states, and at a top that is no saddle. On a conductor's layer the same fits are used, and are less sure, since they were made on insulators. They're corrected there by half of their mean miss on the clean face, for that precursor or else for others. Every site is taken to cover 0.2 nm², to match the calculated one, to ignore its neighbours and to trap each molecule that strikes it while it's empty. Desorption follows from that by detailed balance. “At once” marks a constant over kT/h, about 10¹³ s⁻¹, where this theory fails and no spread is given. A reaction's rate is how fast an unreacted site is converted for good, if that were its only reaction. A product can fall back until its by-product leaves, or until a further step uses it up, which is assumed to take a second. Only the time that a site spends unreacted is counted, so a rate can exceed that step's. An H atom that splits off an arriving molecule on a metal is assumed not to return. The rate includes the wait for a molecule, so it can't exceed the collisions, and methods that all reach that limit may still differ on the barrier. Tunnelling, other conformers and a weakly bound molecule's free gliding are left out, so the spread isn't the whole error. These are single steps on an ideal face, and not rates of growth.", "celsius": [150, 250, 350], "pressures_Pa": {"precursor": 10, "inhibitor": 100}}, "surfaces": {"Ru(0001)": {"is": "bare Ru(0001)", "work_function_eV": {"r²SCAN+rVV10": 5.15}}, "HfO₂": {"is": "amorphous HfO₂ with 6.7 OH per nm²", "note": "This is one patch of 1.2 nm² of one glass, whose sites differ from each other and from other patches'.", "slab's_band_edges_from_the_vacuum_eV": {"r²SCAN+rVV10": {"highest_filled": -5.69, "lowest_empty": -1.4}, "HSE06-D3(BJ)": {"highest_filled": -6.39, "lowest_empty": -1.07}}}}, "precursor_on_the_clean_surfaces": {"Ru(0001)": {"cell": "1.01 nm², 64 atoms before the gas, 3×3 k-points and 510 eV", "doubts": ["Some of these results are doubtful; see the notes after them."], "whole_molecule": {"held_by": "3 bonds between its Hf and the face's Ru and 3 bonds between its N and the face's Ru", "shortest_distances_Å": {"its Hf to the face's Ru": 2.85, "its N to the face's Ru": 2.22}, "its_most_stretched_bond": "Hf–N, by 5%", "bader_charge_of_the_bound_molecule_e": 0.01, "binding_energy_eV": {"r²SCAN+rVV10": -4.0, "rev-vdW-DF2": -3.24, "optB88-vdW": -3.21, "spread": "0.79 eV (20%)"}, "vibrations": "calculated", "desorption": {"log10_rate_constant_per_second": {"r²SCAN+rVV10": [-23.9, -14.8, -8.6], "rev-vdW-DF2": [-14.8, -7.4, -2.5], "optB88-vdW": [-14.5, -7.2, -2.3], "spread": [9.4, 7.6, 6.3]}}}, "fastest_reaction_by_r²SCAN+rVV10_at_250_C": {"equation": "Hf(NMe₂)₄ → C₈H₂₃HfN₄* + H*, by C–H scission", "doubts": ["Some of these results are doubtful; see the notes after them."], "sort": "scission of one of its C–H bonds", "lengths_at_its_top_Å": {"C–H, parting": 1.52}, "bader_charge_of_the_gas's_atoms_at_its_end_e": -0.48, "barrier_eV": {"r²SCAN+rVV10": 0.43, "rev-vdW-DF2": 0.4, "optB88-vdW": 0.49, "spread": "0.09 eV (21%)"}, "reaction_energy_eV": {"r²SCAN+rVV10": -4.51, "rev-vdW-DF2": -3.7, "optB88-vdW": -3.55, "spread": "0.96 eV (21%)"}, "vibrations": "calculated", "notes_on_the_results": {"doubts": ["On its path the molecule comes near its periodic image, so the values include that contact."]}}, "log10_rate_of_the_fastest_reaction_per_site_per_second": {"r²SCAN+rVV10": [4.1, 4.1, 4.0], "rev-vdW-DF2": [4.1, 4.1, 4.0], "optB88-vdW": [4.1, 4.1, 4.0], "spread": [0.0, 0.0, 0.0]}, "other_reactions": [{"equation": "Hf(NMe₂)₄ → Hf(NMe₂)₃* + NMe₂*", "doubts": ["Some of these results are doubtful; see the notes after them."], "r²SCAN+rVV10": {"reaction_energy_eV": -3.94}, "notes_on_the_results": {"doubts": ["At 250 °C its product mostly falls back.", "On its path the molecule comes near its periodic image, so the values include that contact."]}}], "notes_on_the_results": {"doubts": ["The bound molecule comes within 2.8 Å of its periodic image, so its energy includes that contact."]}}, "HfO₂": {"cell": "1.19 nm², 105 atoms before the gas, 1×1 k-points and 540 eV", "doubts": ["Some of these results are doubtful; see the notes after them."], "whole_molecule": {"held_by": "1 bond between its Hf and the face's O, 1 bond between its N and the face's Hf and 1 hydrogen bond between its N and the face's H", "shortest_distances_Å": {"its Hf to the face's O": 2.13, "its N to the face's Hf": 2.33, "its N to the face's H": 1.88}, "its_most_stretched_bond": "Hf–N, by 11%", "bader_charge_of_the_bound_molecule_e": 0.07, "binding_energy_eV": {"r²SCAN+rVV10": -2.19, "rev-vdW-DF2": -1.83, "optB88-vdW": -2.14, "HSE06-D3(BJ)": -2.18, "ωB97M-V": -2.24, "spread": "0.41 eV (19%)"}, "vibrations": "calculated", "desorption": {"log10_rate_constant_per_second": {"r²SCAN+rVV10": [-2.5, 2.2, 5.5], "rev-vdW-DF2": [1.7, 5.7, 8.3], "optB88-vdW": [-1.9, 2.7, 5.9], "HSE06-D3(BJ)": [-2.4, 2.3, 5.5], "ωB97M-V": [-3.2, 1.7, 5.0], "spread": [4.9, 4.0, 3.3]}}}, "fastest_reaction_by_r²SCAN+rVV10_at_250_C": {"equation": "O–H* + Hf(NMe₂)₄ → O–Hf(NMe₂)₃* + HNMe₂", "doubts": ["Some of these results are doubtful; see the notes after them."], "sort": "exchange of its NMe₂ with the face's O–H", "lengths_at_its_top_Å": {"O–H, parting": 1.1, "H–N, forming": 1.5, "Hf–O, forming": 2.56}, "barrier_eV": {"r²SCAN+rVV10": 0.13, "rev-vdW-DF2": 0.16, "optB88-vdW": 0.12, "HSE06-D3(BJ)": 0.13, "ωB97M-V": 0.11, "spread": "0.05 eV (38%)"}, "desorption_barrier_of_the_by_product_eV": {"r²SCAN+rVV10": 1.08, "rev-vdW-DF2": 0.94, "optB88-vdW": 1.08, "HSE06-D3(BJ)": 0.92, "ωB97M-V": 1.17, "spread": "0.25 eV (23%)"}, "vibrations": "calculated and estimated", "notes_on_the_results": {"doubts": ["Another proposed path, which might be lower, came to nothing in DFT."]}}, "log10_rate_of_the_fastest_reaction_per_site_per_second": {"r²SCAN+rVV10": [4.1, 4.1, 4.0], "rev-vdW-DF2": [4.1, 4.1, 3.9], "optB88-vdW": [4.1, 4.1, 4.0], "HSE06-D3(BJ)": [4.1, 4.1, 4.0], "ωB97M-V": [4.1, 4.1, 4.0], "spread": [0.0, 0.0, 0.1]}, "other_reactions": [{"equation": "Hf(NMe₂)₄ → HfC₈H₂₄N₄(H)*, with what it took from the face in brackets", "no_result": "DFT followed it, but its top, its product or its rate was unsound, so its values are left out. As calculated it wasn't clearly faster than those that are given, though it might be."}, {"equation": "Hf(NMe₂)₄ → Hf(NMe₂)₃* + NMe₂*", "no_result": "DFT followed it, but its top, its product or its rate was unsound, so its values are left out. As calculated it wasn't clearly faster than those that are given, though it might be."}], "notes_on_the_results": {"doubts": ["The face has rearranged under the bound molecule, in that 1 of its Hf–O bonds parted. The binding includes that, and no barrier to it was searched for."]}}}, "inhibitor_on_the_clean_surfaces": {"Ru(0001)": {"cell": "1.01 nm², 64 atoms before the gas, 3×3 k-points and 510 eV", "whole_molecule": {"held_by": "4 bonds between its C and the face's Ru", "shortest_distances_Å": {"its C to the face's Ru": 2.14}, "its_most_stretched_bond": "C–C, by 10%", "bader_charge_of_the_bound_molecule_e": -0.34, "binding_energy_eV": {"r²SCAN+rVV10": -2.16, "rev-vdW-DF2": -1.77, "optB88-vdW": -1.66, "spread": "0.50 eV (23%)"}, "vibrations": "calculated", "desorption": {"log10_prefactor_per_second_at_250_C": 19.3, "log10_rate_constant_per_second": {"r²SCAN+rVV10": [-7.1, -2.0, 1.4], "rev-vdW-DF2": [-2.4, 1.7, 4.5], "optB88-vdW": [-1.1, 2.8, 5.4], "spread": [6.0, 4.8, 4.0]}}}, "fastest_reaction_by_r²SCAN+rVV10_at_250_C": {"equation": "BuCHCH₂ → C₆H₁₁* + H*, by C–H scission", "doubts": ["Some of these results are doubtful; see the notes after them."], "sort": "scission of one of its C–H bonds", "lengths_at_its_top_Å": {"C–H, parting": 1.55}, "bader_charge_of_the_gas's_atoms_at_its_end_e": -0.77, "barrier_eV": {"r²SCAN+rVV10": 0.26, "rev-vdW-DF2": 0.26, "optB88-vdW": 0.32, "spread": "0.06 eV (23%)"}, "top_eV": {"r²SCAN+rVV10": -1.9, "rev-vdW-DF2": -1.5, "optB88-vdW": -1.33, "spread": "0.57 eV (30%)"}, "reaction_energy_eV": {"r²SCAN+rVV10": -2.54, "rev-vdW-DF2": -2.1, "optB88-vdW": -1.92, "spread": "0.62 eV (24%)"}, "vibrations": "calculated", "log10_prefactor_per_second_at_250_C": 13.3, "notes_on_the_results": {"doubts": ["By r²SCAN+rVV10 at 250 °C its H could return within a second, so its rate holds only if that H is carried off."]}}, "log10_rate_of_the_fastest_reaction_per_site_per_second": {"r²SCAN+rVV10": [5.4, 5.4, 5.4], "rev-vdW-DF2": [5.4, 5.4, 5.4], "optB88-vdW": [5.4, 5.4, 5.4], "spread": [0.0, 0.0, 0.0]}}, "HfO₂": {"cell": "1.19 nm², 105 atoms before the gas, 1×1 k-points and 540 eV", "whole_molecule": {"held_by": "no bond or hydrogen bond, going by distances", "shortest_distances_Å": {"its H to the face's Hf": 3.04}, "bader_charge_of_the_bound_molecule_e": 0.01, "binding_energy_eV": {"r²SCAN+rVV10": -0.88, "rev-vdW-DF2": -0.73, "optB88-vdW": -0.96, "HSE06-D3(BJ)": -1.03, "ωB97M-V": -0.94, "spread": "0.30 eV (34%)"}, "vibrations": "calculated", "desorption": {"log10_prefactor_per_second_at_250_C": 16.9, "log10_rate_constant_per_second": {"r²SCAN+rVV10": [7.8, 9.5, 10.7], "rev-vdW-DF2": [9.6, 11.0, 11.9], "optB88-vdW": [6.8, 8.7, 10.0], "HSE06-D3(BJ)": [5.9, 8.0, 9.4], "ωB97M-V": [7.0, 8.9, 10.2], "spread": [3.7, 3.0, 2.5]}}}, "fastest_reaction_by_r²SCAN+rVV10_at_250_C": {"equation": "O–H* + BuCHCH₂ → O–(BuCHCH₂·H)*", "doubts": ["Some of these results are doubtful; see the notes after them."], "sort": "addition of the face's O–H across its C=C bond", "lengths_at_its_top_Å": {"O–H, parting": 1.3, "H–C, forming": 1.29, "C–O, forming": 2.05}, "bader_charge_of_the_gas's_atoms_at_its_end_e": 0.62, "barrier_eV": {"r²SCAN+rVV10": 1.68, "rev-vdW-DF2": 1.57, "optB88-vdW": 1.72, "HSE06-D3(BJ)": 1.98, "ωB97M-V": 2.17, "spread": "0.60 eV (36%)"}, "top_eV": {"r²SCAN+rVV10": 0.8, "rev-vdW-DF2": 0.84, "optB88-vdW": 0.75, "HSE06-D3(BJ)": 0.94, "ωB97M-V": 1.23, "spread": "0.48 eV (60%)"}, "reaction_energy_eV": {"r²SCAN+rVV10": -0.95, "rev-vdW-DF2": -0.81, "optB88-vdW": -0.91, "HSE06-D3(BJ)": -1.01, "ωB97M-V": -0.9, "spread": "0.20 eV (21%)"}, "vibrations": "calculated", "log10_prefactor_per_second_at_250_C": 10.2, "notes_on_the_results": {"doubts": ["Its reaction energy is that of a lower form of the product, to which no way was calculated."]}}, "log10_rate_of_the_fastest_reaction_per_site_per_second": {"r²SCAN+rVV10": [-10.8, -9.0, -7.9], "rev-vdW-DF2": [-11.3, -9.5, -8.4], "optB88-vdW": [-10.3, -8.6, -7.6], "HSE06-D3(BJ)": [-12.6, -10.4, -9.0], "ωB97M-V": [-15.9, -13.1, -11.3], "spread": [5.6, 4.5, 3.7]}}}, "inhibitor_layers": {"Ru(0001)": {"form": "a layer of C₆H₁₁ from BuCHCH₂, held by C–Ru bonds (BuCHCH₂ → C₆H₁₁* + ½ H₂)", "height_Å": 7.5, "bonds_to_the_face": {"C–Ru": {"for_each_molecule": 4.0, "mean_Å": 2.17}}, "share_of_the_face_hidden_from_above": 0.95, "widest_opening_from_above_Å": 1.5, "widest_opening_with_one_missing_Å": 2.8, "energy_of_adding_the_first_eV": {"r²SCAN+rVV10": -1.88, "rev-vdW-DF2": -1.56, "optB88-vdW": -1.45, "spread": "0.43 eV (23%)"}}, "HfO₂": {"no_layer": "No layer was built, since by r²SCAN+rVV10 the whole molecule leaves within a second even at 100 °C, and no reaction that was found would leave a lasting product within an hour at 1 kPa and up to 400 °C."}}, "precursor_on_a_full_layer": {"Ru(0001)": {"cell": "1.57 nm², with 219 atoms in the slab and its layer, 2×2 k-points and a cutoff of 510 eV", "not_searched": ["No attack on the inhibitor was searched, since none of the usual sorts suits it and this precursor."], "whole_molecule": {"held_by": "no bond or hydrogen bond, going by distances", "shortest_distances_Å": {"its H to an inhibitor's H": 2.16}, "height_of_its_Hf_above_the_undisturbed_layer's_highest_heavy_atom_Å": 1.6, "bader_charge_of_the_bound_molecule_e": 0.02, "binding_energy_eV": {"r²SCAN+rVV10": -0.73, "rev-vdW-DF2": -0.58, "optB88-vdW": -0.96, "spread": "0.38 eV (52%)"}, "vibrations": "estimated", "desorption": {"log10_rate_constant_per_second": {"r²SCAN+rVV10": [11.7, "at once", "at once"], "rev-vdW-DF2": ["at once", "at once", "at once"], "optB88-vdW": [9.0, 10.9, 12.2]}}}, "fastest_reaction_by_r²SCAN+rVV10_at_250_C": {"equation": "Hf(NMe₂)₄ → C₈H₂₃HfN₄* + H*, by C–H scission", "doubts": ["Some of these results are doubtful; see the notes after them."], "sort": "scission of one of its C–H bonds", "lengths_at_its_top_Å": {"C–H, parting": 1.58}, "barrier_eV": {"r²SCAN+rVV10": 2.42, "rev-vdW-DF2": 2.79, "optB88-vdW": 2.78, "spread": "0.37 eV (15%)"}, "top_eV": {"r²SCAN+rVV10": 1.69, "rev-vdW-DF2": 2.21, "optB88-vdW": 1.82, "spread": "0.52 eV (31%)"}, "reaction_energy_eV": {"r²SCAN+rVV10": 0.89, "rev-vdW-DF2": 1.52, "optB88-vdW": 1.19, "spread": "0.63 eV (71%)"}, "vibrations": "estimated", "log10_prefactor_per_second_at_250_C": 8.4, "notes_on_the_results": {"doubts": ["By r²SCAN+rVV10 at 250 °C its H could return within a second, so its rate holds only if that H is carried off.", "The search moved inhibitors by up to 3.0 Å across the face, and the energies include that. No barrier to those moves was calculated, so the layer may block more than this shows."]}}, "log10_rate_of_the_fastest_reaction_per_site_per_second": {"r²SCAN+rVV10": [-24.5, -21.1, -18.8], "rev-vdW-DF2": [-30.6, -26.1, -23.0], "optB88-vdW": [-26.0, -22.4, -19.9], "spread": [6.1, 5.0, 4.2]}}}, "precursor_on_a_layer_with_one_molecule_missing": {"Ru(0001)": {"cell": "1.57 nm², with 202 atoms in the slab and its layer, 2×2 k-points and a cutoff of 510 eV", "not_searched": ["No attack on the inhibitor was searched, since none of the usual sorts suits it and this precursor."], "whole_molecule": {"held_by": "no bond or hydrogen bond, going by distances", "shortest_distances_Å": {"its H to an inhibitor's H": 2.13}, "height_of_its_Hf_above_the_undisturbed_layer's_highest_heavy_atom_Å": -0.4, "bader_charge_of_the_bound_molecule_e": 0.0, "binding_energy_eV": {"r²SCAN+rVV10": -1.06, "rev-vdW-DF2": -0.86, "optB88-vdW": -1.36, "spread": "0.50 eV (47%)"}, "vibrations": "estimated", "desorption": {"log10_prefactor_per_second_at_250_C": 19.1, "log10_rate_constant_per_second": {"r²SCAN+rVV10": [7.8, 10.0, 11.4], "rev-vdW-DF2": [10.1, 11.9, 13.0], "optB88-vdW": [4.3, 7.1, 9.0], "spread": [5.8, 4.8, 4.0]}}}, "fastest_reaction_by_r²SCAN+rVV10_at_250_C": {"equation": "Hf(NMe₂)₄ → C₈H₂₃HfN₄* + H*, by C–H scission", "doubts": ["Some of these results are doubtful; see the notes after them."], "sort": "scission of one of its C–H bonds", "lengths_at_its_top_Å": {"C–H, parting": 1.62}, "barrier_eV": {"r²SCAN+rVV10": 1.18, "rev-vdW-DF2": 1.34, "optB88-vdW": 1.45, "spread": "0.27 eV (23%)"}, "top_eV": {"r²SCAN+rVV10": 0.12, "rev-vdW-DF2": 0.48, "optB88-vdW": 0.1, "spread": "0.38 eV (317%)"}, "reaction_energy_eV": {"r²SCAN+rVV10": -0.53, "rev-vdW-DF2": -0.09, "optB88-vdW": -0.49, "spread": "0.44 eV (83%)"}, "vibrations": "estimated", "log10_prefactor_per_second_at_250_C": 9.9, "notes_on_the_results": {"doubts": ["By r²SCAN+rVV10 at 250 °C its H could return within a second, so its rate holds only if that H is carried off."]}}, "log10_rate_of_the_fastest_reaction_per_site_per_second": {"r²SCAN+rVV10": [-5.3, -5.4, -5.4], "rev-vdW-DF2": [-9.7, -8.9, -8.3], "optB88-vdW": [-5.4, -5.2, -5.2], "spread": [4.4, 3.7, 3.1]}}}, "comparison": {"about": "These are calculated steps on ideal slabs, and no forecast of whether or where a film grows, even where the methods agree. A rule that we built on such steps called 22 of 50 published cases of selective deposition rightly (44%), where always saying “no selectivity” gets 25. What follows comes from the same states as the rates above. The precursor's uptake is how often an empty site gains it for at least a second. Where the bound molecule stays that long, every collision is assumed to count, less any that a calculated saddle before that state turns back. Otherwise it's the collisions times the chance of its likeliest reaction that leaves its central atom there. It has a range where a product can fall back or carry that atom off, or where the whole molecule, if it ignored its neighbours, would fill most sites but leaves within a second, as the further step that uses that state up takes a second or no time. Where r²SCAN+rVV10 has a by-product leave within that second, its calculated exit is the further step, and gives no range. By our own criterion the inhibitor stays where a lone molecule takes the layer's form within 100 s at 100 Pa, and then can't return to the gas within a second. A form that loses an H to a metal, or an acidic one to a bare metallic nitride's N or a metal's adsorbed O (whose hop to the metal is assumed), stays instead unless it's over 0.2 eV uphill in free energy, with that H adsorbed or gone as H₂ at 0.1 Pa, and always where we lack the H's energy. The layer is then taken to be complete, unless heat removes one of its molecules, or takes one over the top of a scission on a metal (other than a β hydrogen's), within a second, which may only thin it, and the precursor then has no rate. Nor has it where a form that wouldn't last crosses such a top, or loses one of two fragments other than H, sooner than it returns to the gas. Otherwise, where no form stays the surface is taken to be clean, though a few molecules may still break there, and where only another form does, whose layer wasn't calculated, the precursor has no rate. A layer is full by our own cut-off on what a further molecule gains, and a missing molecule's site is as it was before the inhibitor came. Further bonds, cross-links and reactions of a molecule's leftover ligands are left out, and only a few sorts of loss were searched. A form that has given off a by-product is assumed not to return, though on a hydroxylated oxide it might, by taking a neighbouring OH's proton.", "the_inhibitor's_fate": {"Ru(0001)": {"note": "These leave out its decomposition, which has no calculated rate.", "r²SCAN+rVV10": ["stays unless it decomposes", "stays unless it decomposes", "stays unless it decomposes"], "rev-vdW-DF2": ["stays unless it decomposes", "stays unless it decomposes", "stays unless it decomposes"], "optB88-vdW": ["stays unless it decomposes", "stays unless it decomposes", "stays unless it decomposes"]}, "HfO₂": {"r²SCAN+rVV10": ["reacts too slowly to stay", "reacts too slowly to stay", "reacts too slowly to stay"], "rev-vdW-DF2": ["reacts too slowly to stay", "reacts too slowly to stay", "reacts too slowly to stay"], "optB88-vdW": ["reacts too slowly to stay", "reacts too slowly to stay", "reacts too slowly to stay"], "HSE06-D3(BJ)": ["reacts too slowly to stay", "reacts too slowly to stay", "reacts too slowly to stay"], "ωB97M-V": ["reacts too slowly to stay", "reacts too slowly to stay", "reacts too slowly to stay"]}}, "log10_of_the_precursor's_uptake_on_Ru(0001)_over_that_on_HfO₂": {"without the inhibitor": {"r²SCAN+rVV10": [0.0, 0.0, 0.0], "rev-vdW-DF2": [0.0, 0.0, 0.2], "optB88-vdW": [0.0, 0.0, 0.0], "spread": [0.0, 0.0, 0.2]}}, "at_250_C": {"the inhibitor": "By r²SCAN+rVV10, on Ru(0001) the inhibitor stays unless it decomposes, and on HfO₂ it reacts too slowly to stay. On Ru(0001) no rate is given for the layer's loss by heat or H₂O.", "without the inhibitor": "By r²SCAN+rVV10, on Ru(0001) the precursor binds by 4.0 eV and stays, and is assumed to be taken up at every collision, which is an upper limit, as any barrier on its way in is left out. On HfO₂ the precursor is taken up by reacting (O–H* + Hf(NMe₂)₄ → O–Hf(NMe₂)₃* + HNMe₂), at about 10^4 s⁻¹. Its calculated uptake is within tenfold on the two by all 3 methods. It's over 1 s⁻¹ on both by all 3 methods."}}, "run_times": {"about": "Measured hours of all the calculations that this pair draws on, most of which other records share. A card is a GPU.", "programs": ["dft", "dft", "PET-MAD-S 1.6.0", "simple-dftd3 1.7"], "r²SCAN+rVV10": {"core_hours": 1401.14}, "rev-vdW-DF2": {"core_hours": 229.76}, "optB88-vdW": {"core_hours": 248.22}, "HSE06-D3(BJ)": {"core_hours": 33.28, "card_hours": 0.06}, "ωB97M-V": {"core_hours": 82.31, "card_hours": 0.14}, "searches, and other runs": {"core_hours": 464.83, "card_hours": 0.26}}}